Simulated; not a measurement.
{"material": "P6₃/mmc V₂AlC(0001) on R-3m B₁₃C₂(0001)", "family": "joints between two conductors", "design": {"substrate": "B13C2", "film": "V2AlC", "fit": 1}, "method": "One abrupt interface between two stoichiometric slabs in vacuum, at 0 K, with the film strained to the substrate. Each crystal was relaxed beforehand in r²SCAN+rVV10 in VASP. The learned potential PET-MAD ranked its faces and endings, and with D3 chose the arrangement, and but for a ferromagnet set the film's thinning and inner displacements and each slab's far face, which DFT holds as they are. r²SCAN+rVV10 in our DFT code (PAW, 480 eV, dipole correction) relaxed up to 6 Å on each side of the interface, and the same atoms of each slab alone, for up to three pairs of endings. The values are those of the pair with the highest work of separation less what its two cuts cost in the potential.", "check_against_measurements": {"summary": "The works were compared with published values for 30 pairs. The 6 pairs of solid elements, whose values rest on estimated surface energies, were 0.27 J/m² off (root mean square), but the 24 of a metal on a carbide, nitride or boride, mostly measured as liquid drops and then raised by 28% (the median by which the solid metals' calculated surface energies exceed their liquids' measured surface tensions), were 1.3 J/m² too high on average, and their differences hardly beat predicting none (1.15 against 1.26 J/m²). The work functions of 41 faces, nearly all of elements, were 0.31 eV off, and 0.11 eV too low on average. Works between other compounds, and the distance, are unchecked. About a fifth of the library was added after this comparison: most of its magnets, ordered alloys and semimetals, every crystal of over 24 atoms, and those with Pr, Nd or a noble gas.", "properties": {"work of separation": {"bar": "missed, with an error in a change of 1.18 J/m², against a bar of 0.45 and 1.44 for predicting no change", "least_change_taken_as_resolved": "1.45 J/m²"}, "contact potential": {"bar": "missed, with an error in a change of 0.41 eV, against a bar of 0.30 and 0.82 for predicting no change", "least_change_taken_as_resolved": "0.45 eV"}}}, "known_limit": "Where a line on other endings gives only their values, their warnings weren't printed. Such an ending may have a field, charge in its bands, next to no gap or rearranged atoms, as about half of those in a test of junctions did.", "warnings": ["Nothing tests whether the two crystals would react, or whether this interface could be grown. Other faces, endings or oxygen contents can give very different values."], "substrate": {"formula": "B13C2", "space_group": "R-3m", "lattice_lengths_A": [5.644, 5.644, 12.078], "face": "(0001)", "cells_in_the_ending": 1, "outer_planes_before_relaxing": "B₃, B₃C at 1.0 Å, B₃C at 1.7 Å, B₃ at 2.7 Å", "bare_work_function_eV": 4.99}, "film": {"formula": "V2AlC", "space_group": "P6_3/mmc", "lattice_lengths_A": [2.88, 2.88, 13.097], "face": "(0001)", "cells_in_the_ending": 1, "outer_planes_before_relaxing": "V, C at 1.1 Å, V at 2.3 Å", "bare_work_function_eV": 4.99}, "fit": "4 cells of V₂AlC(0001) on 1 of B₁₃C₂(0001), with [1-210] along [11-20], in 27.6 Å² and 77 atoms; the film is strained by −2.0% and −2.0% in the plane and +1.1% along its normal", "values": {"work_of_separation_J_per_m2": 5.8, "shortest_distance_across_A": 2.15, "contact_potential_eV": 0.01}, "standard_errors": {}, "definitions": {"work_of_separation_J_per_m2": "The energy to part the interface into two relaxed slabs, with the film still strained.", "shortest_distance_across_A": "The shortest distance between an atom of the substrate and one of the film.", "contact_potential_eV": "The film's work function less the substrate's, on the bare faces that join."}, "search": ["the learned potential PET-MAD, with D3's dispersion, relaxed 96 placings of 6 pairs of endings, and has a work of separation of 6.40 J/m² for this one", "B₁₃C₂ ends, before relaxing and in one cell of its face, in B₃, B₃C at 1.0 Å, B₃C at 1.7 Å, B₃ at 2.7 Å", "V₂AlC ends, before relaxing and in one cell of its face, in V, C at 1.1 Å, V at 2.3 Å"], "other_endings": ["in the same DFT with B₁₃C₂ ending in B₃, B at 0.6 Å, B₃ at 1.3 Å, B₃C at 2.3 Å, which ranks 0.38 J/m² behind: contact potential −0.35 eV and work of separation 5.50 J/m²", "in the same DFT with B₁₃C₂ ending in B, B₃ at 0.6 Å, B₃C at 1.6 Å, B₃C at 2.4 Å, which ranks 0.50 J/m² behind: contact potential −0.29 eV and work of separation 5.31 J/m²"], "bonding": "shortest distance across 2.15 Å (V–B, the film's atom first); contacts within 1.17 times their covalent radii and 0.7 Å of both atoms' shortest: V–B 43.5 per nm² at 2.15–2.59 Å, V–C 10.9 per nm² at 2.56 Å", "structure": {"cell_A": [[5.644, 0.0, 0.0], [-2.822, 4.888, 0.0], [0.0, 0.0, 38.4]], "symbols": "B B B B C B B B B B B C B B B B B B B C B B B B B B C B B B B B B B C B B B B B B C B B B Al V C V Al V C V Al V C V Al V C V Al V C V Al V C V Al V C V Al V C V", "substrate_atoms": 45, "positions_from_the_learned_potential_A": [[-1.83, 4.3, 7.31], [-0.19, 4.37, 7.77], [-1.06, 2.87, 7.77], [0.61, 2.91, 7.84], [5.62, 0.01, 8.29], [-0.12, 1.58, 8.65], [1.39, 4.2, 8.65], [-1.55, 4.15, 9.01], [2.79, 0.11, 9.43], [4.12, 2.41, 9.44], [1.38, 2.46, 9.28], [2.72, 1.69, 9.68], [-0.04, 2.2, 10.4], [0.9, 3.82, 10.4], [-0.89, 3.78, 10.5], [2.72, 1.7, 11.12], [0.0, 1.03, 11.75], [1.93, 4.37, 11.75], [-1.93, 4.37, 11.75], [2.82, 1.63, 12.54], [2.82, 3.21, 12.81], [1.45, 0.84, 12.81], [4.19, 0.84, 12.81], [0.0, 1.68, 13.41], [1.37, 4.05, 13.41], [-1.37, 4.05, 13.41], [0.0, 3.26, 13.69], [2.82, 3.84, 14.5], [0.91, 0.53, 14.5], [4.74, 0.53, 14.49], [-0.0, 3.27, 15.11], [2.83, 2.69, 15.82], [1.91, 1.1, 15.82], [3.74, 1.1, 15.82], [0.0, 3.26, 16.55], [0.0, 4.83, 16.85], [-1.35, 2.48, 16.84], [1.36, 2.48, 16.84], [2.83, 3.34, 17.56], [1.34, 0.78, 17.56], [4.31, 0.77, 17.56], [0.01, 0.0, 18.05], [2.83, 0.53, 18.45], [3.78, 2.18, 18.45], [1.87, 2.19, 18.45], [1.42, 2.45, 31.09], [1.42, 0.82, 28.88], [0.0, 1.63, 27.74], [1.42, 2.45, 26.58], [1.42, 0.82, 24.42], [1.42, 2.45, 22.27], [0.01, 1.65, 21.13], [1.39, 0.8, 20.0], [0.0, 0.0, 31.09], [2.83, 3.26, 28.88], [1.42, 4.08, 27.74], [0.01, 0.0, 26.58], [2.83, 3.26, 24.42], [0.01, 0.0, 22.27], [1.4, 4.07, 21.13], [2.83, 3.3, 20.0], [-1.41, 2.45, 31.09], [4.24, 0.82, 28.88], [2.83, 1.63, 27.74], [-1.41, 2.45, 26.58], [4.24, 0.82, 24.42], [-1.4, 2.45, 22.27], [2.83, 1.63, 21.13], [4.27, 0.8, 20.0], [2.83, 0.0, 31.09], [0.01, 3.26, 28.88], [-1.41, 4.08, 27.74], [2.83, 0.0, 26.58], [0.01, 3.26, 24.42], [2.83, 0.0, 22.27], [-1.39, 4.06, 21.13], [0.01, 3.26, 19.97]], "relaxed_positions_A": [[-1.83, 4.3, 7.31], [-0.19, 4.37, 7.77], [-1.06, 2.87, 7.77], [0.61, 2.91, 7.84], [5.62, 0.01, 8.29], [-0.12, 1.58, 8.65], [1.39, 4.2, 8.65], [-1.55, 4.15, 9.01], [2.79, 0.11, 9.43], [4.12, 2.41, 9.44], [1.38, 2.46, 9.28], [2.72, 1.69, 9.68], [-0.04, 2.2, 10.4], [0.9, 3.82, 10.4], [-0.89, 3.78, 10.5], [2.72, 1.7, 11.12], [0.0, 1.03, 11.75], [1.93, 4.37, 11.75], [-1.93, 4.37, 11.75], [2.82, 1.63, 12.54], [2.82, 3.21, 12.81], [1.45, 0.84, 12.81], [4.19, 0.84, 12.81], [0.0, 1.68, 13.41], [1.37, 4.05, 13.41], [-1.37, 4.05, 13.41], [0.0, 3.26, 13.69], [2.82, 3.84, 14.5], [0.9, 0.52, 14.5], [4.73, 0.53, 14.49], [-0.01, 3.26, 15.1], [2.82, 2.69, 15.8], [1.9, 1.1, 15.8], [3.74, 1.1, 15.8], [-0.01, 3.26, 16.55], [-0.0, 4.84, 16.85], [-1.37, 2.47, 16.85], [1.36, 2.47, 16.85], [2.82, 3.35, 17.55], [1.33, 0.77, 17.55], [4.31, 0.77, 17.55], [-0.0, 0.0, 18.03], [2.82, 0.48, 18.47], [3.82, 2.21, 18.47], [1.81, 2.21, 18.47], [1.41, 2.45, 31.14], [1.41, 0.82, 28.93], [-0.0, 1.63, 27.79], [1.41, 2.45, 26.63], [1.41, 0.82, 24.47], [1.41, 2.44, 22.29], [-0.0, 1.65, 21.17], [1.38, 0.8, 20.03], [-0.0, 0.0, 31.14], [2.82, 3.26, 28.93], [1.41, 4.08, 27.79], [-0.0, 0.0, 26.63], [2.82, 3.26, 24.47], [-0.01, 0.0, 22.31], [1.39, 4.07, 21.17], [2.82, 3.3, 20.03], [-1.42, 2.45, 31.14], [4.23, 0.82, 28.93], [2.82, 1.63, 27.79], [-1.41, 2.45, 26.63], [4.23, 0.82, 24.47], [-1.41, 2.45, 22.29], [2.82, 1.63, 21.19], [4.26, 0.8, 20.03], [2.82, 0.0, 31.14], [-0.0, 3.26, 28.93], [-1.42, 4.08, 27.79], [2.82, 0.0, 26.63], [-0.0, 3.26, 24.47], [2.82, -0.0, 22.29], [-1.4, 4.07, 21.17], [-0.0, 3.26, 19.97]], "largest_force_eV_per_A": 0.048}, "run_times": ["structure search with the learned potential PET-MAD and D3 (77 atoms): 190 s on 16 vCPUs (Intel Xeon).", "r²SCAN+rVV10 relaxation of a slab in our DFT code, 7 runs (32 to 77 atoms): 35 to 177 s each on 16 vCPUs (AMD EPYC, Intel Xeon).", "r²SCAN+rVV10 single point of a slab in our DFT code, 7 runs (32 to 77 atoms): 21 to 176 s each on 16 vCPUs (AMD EPYC)."]}